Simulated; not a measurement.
{"formula": "CaMg3Zn8", "space_group": "R3m", "property": "plasma frequency and Fermi velocity", "method": {"name": "r²SCAN", "program": "The DFT code and BoltzTraP2 26.3.1", "known_error": "In our tests on 28 metals, its plasma frequencies missed the measured ones by 13% in the median and were mostly too high, most of all in the magnets Fe and FeSn, at 1.7 and 2.6 times the measured."}, "notes": ["BoltzTraP2 interpolated the bands from 728 irreducible k-points. The sums over the Fermi surface are at 300 K, without spin–orbit coupling. The plasma frequency is Drude's, unscreened. All electrons are taken to have one mean free path λ, which isn't calculated. Correlations that make electrons heavier are left out."], "structure": {"cell": {"a": 5.231, "c": 25.759}, "sites": [["Ca", "3a", 0, 0, 0], ["Mg", "3a", 0, 0, 0.1257], ["Mg", "3a", 0, 0, 0.4986], ["Mg", "3a", 0, 0, 0.6215], ["Zn", "3a", 0, 0, 0.3121], ["Zn", "3a", 0, 0, 0.8123], ["Zn", "9b", 0.1654, 0.8346, 0.3978], ["Zn", "9b", 0.1674, 0.8326, 0.8935]], "relaxed_in": "r²SCAN", "starting_structure": "a calculated one from the Alexandria database"}, "values": {"plasma_frequency_eV": 5.44, "rms_fermi_velocity_1e5_m_per_s": 8.66, "resistivity_times_mean_free_path_1e-16_ohm_m2": 15.3, "lowest_plasma_frequency_eV": 5.35, "highest_plasma_frequency_eV": 5.62, "resistivity_times_mean_free_path_along_best_axis_1e-16_ohm_m2": 14.4, "resistivity_times_mean_free_path_along_worst_axis_1e-16_ohm_m2": 15.8}, "ground_state": {"method": "r²SCAN", "program": "dft", "energy_above_hull_meV_per_atom": 30, "magnetic_order": "none"}, "notes_on_the_results": {"notes": ["The plasma frequency is 5.35 eV in the ab plane and 5.62 along c, with a root mean square of 5.44. On their own k-mesh, these sums have 0.26 states per eV and atom at the Fermi level.", "The resistivity times λ is 15.8 × 10⁻¹⁶ Ω m² in the ab plane and 14.4 along c, with a harmonic mean of 15.3.", "The remaining notes are on the crystal's structure and ground state.", "Another structure of this formula, one from Alexandria in space group P3m1, lies 9 meV per atom below the crystal."]}, "run_times": {"this_property": ["r²SCAN single point with band energies (12 atoms, 256 k-points, bands at 48 k-points): 28 s on 4 vCPUs (Intel Xeon).", "r²SCAN single point with band energies, 6 runs (12 atoms, 256 k-points): from 16 s (bands at 132 k-points) to 36 s (bands at 320 k-points) on 16 vCPUs (AMD EPYC), summing to 2.4 min.", "BoltzTraP2, band interpolation and Boltzmann transport, 4 runs (12 atoms): from 6 s (5 bands, 48 irreducible k-points) to 16 s (6 bands, 728 irreducible k-points) on 4 vCPUs (AMD EPYC), summing to 42 s.", "Together these used 43 vCPU-minutes."]}}